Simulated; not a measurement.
{"formula": "Rb3SeS4", "space_group": "C2/m", "property": "relaxed structure and formation energy", "method": {"name": "r²SCAN+rVV10", "program": "dft"}, "notes": ["A learned potential took the relaxation's first steps, and DFT finished it. No distortion of lower symmetry was looked for, except any that an order of spins or orbitals brings, so the crystal may be unstable against one.", "The hull is built from a list of measured and predicted phases of these elements, in the same method. Most of those were relaxed by a learned potential and then loosely by DFT, which in a few left the potential's cell as it was.", "The states at the Fermi level are averaged over about 0.1 eV.", "A label such as Rb1 counts that element's sites, in the structure's order.", "The formation energy is relative to bcc Rb, trigonal Se and orthorhombic S₈.", "Our list of phases has no other structure of this formula, so none was compared."], "values": {"formation_energy_eV_per_atom": -0.816, "energy_above_hull_meV_per_atom": 107, "cohesive_energy_eV_per_atom": 3.0, "band_gap_eV": 0.0, "states_at_fermi_level_per_eV_per_atom": 0.33, "unenhanced_sommerfeld_coefficient_mJ_per_K2_per_mol_of_atoms": 0.78, "density_g_per_cm3": 2.99, "volume_Å3_per_atom": 32.13, "magnetic_order": "none", "list_of_orders": [{"order": "parallel spins", "energy_meV_per_magnetic_atom": 0}, {"order": "no moments", "energy_meV_per_magnetic_atom": 1.5}], "dimensions_of_bonding": 3, "is_polar": false, "nearest_neighbours_Å": {"S–S": 2.05, "Se–S": 2.47, "Rb–S": 3.32}, "neighbours": {"Rb1": "4 S at 3.36 Å and 4 Se at 3.41 Å", "Rb2": "7 S at 3.32 to 3.46 Å", "Se": "2 S at 2.47 Å (180° apart) and 4 Rb at 3.41 Å", "S1": "1 S at 2.05 Å and 5 Rb (1 at 3.32, 2 at 3.36 and 2 at 3.46 Å)", "S2": "1 S at 2.05 Å, 1 Se at 2.47 Å (S–S–Se 126°) and 4 Rb (2 at 3.36 and 2 at 3.39 Å)"}, "shortest_distances_of_other_pairs_Å": {"Rb–Rb": 3.92}, "lowest_mixture_of_other_formulas": [{"formula": "Rb2S3", "space_group": "Cmc2_1", "share_of_atoms": 0.573, "formation_energy_eV_per_atom": -0.976, "structure_is_from": "the Materials Project"}, {"formula": "Rb2S5", "space_group": "P2_12_12_1", "share_of_atoms": 0.219, "formation_energy_eV_per_atom": -0.74, "structure_is_from": "the Materials Project"}, {"formula": "Rb2Se3", "space_group": "Cmc2_1", "share_of_atoms": 0.208, "formation_energy_eV_per_atom": -0.967, "structure_is_from": "the Materials Project"}], "energy_above_that_mixture_meV_per_atom": 107}, "structure": {"cell": {"a": 22.338, "b": 4.549, "c": 5.075, "beta": 94.51}, "sites": [["Rb", "2a", 0, 0, 0], ["Rb", "4i", 0.1745, 0, 0.1629], ["Se", "2d", 0, 0.5, 0.5], ["S", "4i", 0.3202, 0, 0.3479], ["S", "4i", 0.4047, 0, 0.2167]], "relaxed_in": "r²SCAN+rVV10", "before_relaxation": {"source": "a calculated one from the Alexandria database", "space_group": "C2/m", "cell": {"a": 23.22, "b": 4.709, "c": 5.14, "beta": 97.41}, "sites": [["Rb", "2a", 0, 0, 0], ["Rb", "4i", 0.1779, 0, 0.1599], ["Se", "2d", 0, 0.5, 0.5], ["S", "4i", 0.3247, 0, 0.3471], ["S", "4i", 0.4051, 0, 0.2164]]}}, "notes_on_the_results": {"notes": ["This is the lowest state found from two collinear starts. The list's distances and energies, per magnetic atom, are from rougher runs with fewer k-points, on the structure relaxed from parallel spins. With the two compared states relaxed and with the full k-points, this state lies 4.0 meV per magnetic atom below parallel spins. The atoms that count as magnetic here are all of the Se and half of the S."], "on_the_method": {"known_error": "On compounds with a large volume per atom in our tests, it missed measured formation enthalpies by 0.06 eV per atom and volumes by 1.7% on average. Its competing phases and elements may have used any of our builds. Put on one zero, their energies agreed within 0.13 meV per atom in nine of ten, but about one magnetic run in fifty ended in another state."}}, "run_times": {"relaxation_and_ground_state": ["The learned potential PET-MAD, first guess at the structure, which DFT may not use (8 atoms): 12 s on 4 vCPUs (AMD EPYC).", "r²SCAN+rVV10 single point, 2 runs (8 atoms): 11 s (35 k-points, spin-polarised) and 23 s (144 k-points, light settings) on 4 vCPUs (Intel Xeon).", "r²SCAN+rVV10 single point, 4 runs (8 atoms): from 7 s to 16 s (both of those: 144 k-points, spin-polarised, light settings) on 16 vCPUs (Intel Xeon), summing to 44 s.", "r²SCAN+rVV10 relaxation, 2 runs (8 atoms): 15 s (160 k-points, 6 steps) and 24 s (168 k-points, spin-polarised, 7 steps) on 16 vCPUs (Intel Xeon).", "r²SCAN+rVV10 single point with band energies (8 atoms, 200 k-points, bands at 252 k-points): 14 s on 16 vCPUs (Intel Xeon).", "Together these used 29 vCPU-minutes."]}}